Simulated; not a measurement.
{"formula": "Ba2BiNbO6", "space_group": "C2/m", "property": "elastic stiffness", "method": {"name": "r²SCAN, from the stresses under strains of about 1% with the atoms relaxed, at 0 K", "program": "dft", "known_error": "In our tests of r²SCAN on semiconductors and insulators without moments, the bulk modulus was typically 6% from the measured one (167 crystals), and the shear modulus 4%, mostly too high (57)."}, "notes": ["The constants are the independent ones, in Voigt's notation, with x along a and y in the plane of a and b.", "The first three moduli are a polycrystal's, as Hill's means of Reuss's and Voigt's bounds, and they give the sound speeds and the Debye temperature. The hydrostatic bulk modulus is a single crystal's, in the limit of zero pressure. The minimum conductivity is Cahill's estimate of what vibrations alone would carry in the same solid fully disordered, at high temperature, and isn't the crystal's.", "An elastically stable crystal can still have unstable vibrations.", "The values leave out spin–orbit coupling.", "The remaining notes are on the crystal's structure and ground state.", "With spin–orbit coupling a gap in r²SCAN is usually too narrow, so it needn't be nearer the real one than the gap without."], "values": {"bulk_modulus_GPa": 134, "shear_modulus_GPa": 45.0, "young_modulus_GPa": 121, "poisson_ratio": 0.35, "elastically_stable": true, "elastic_constants_GPa": {"C11": 224, "C12": 75.1, "C13": 100, "C22": 209, "C23": 109, "C33": 214, "C44": 27.0, "C55": 67.1, "C66": 29.7, "C15": 7.9, "C25": -15.4, "C35": -12.1, "C46": -2.1}, "density_g_per_cm3": 7.08, "hydrostatic_bulk_modulus_GPa": 134, "bulk_modulus_bounds_GPa": [134, 135], "shear_modulus_bounds_GPa": [41.1, 48.8], "universal_anisotropy_index": 0.95, "bulk_over_shear_modulus": 2.99, "young_moduli_along_x_y_z_GPa": [170, 147, 136], "linear_compressibilities_along_x_y_z_per_TPa": [2.57, 2.84, 2.06], "longitudinal_sound_speed_km_per_s": 5.24, "transverse_sound_speed_km_per_s": 2.52, "mean_sound_speed_km_per_s": 2.83, "debye_temperature_K": 336, "minimum_lattice_thermal_conductivity_W_per_m_K": 0.91}, "structure": {"cell": {"a": 10.46, "b": 6.044, "c": 6.111, "beta": 125.28}, "sites": [["Ba", "4i", 0.2489, 0, 0.744], ["Bi", "2a", 0, 0, 0], ["Nb", "2d", 0, 0.5, 0.5], ["O", "4i", 0.271, 0, 0.2066], ["O", "8j", 0.0351, 0.2675, 0.3075]], "relaxed_in": "r²SCAN", "starting_structure": "a calculated one from the Alexandria database"}, "ground_state": {"method": "r²SCAN", "program": "dft", "energy_above_hull_meV_per_atom": 22, "magnetic_order": "none"}, "notes_on_the_results": {"notes": ["The remaining notes are on the crystal's structure and ground state.", "Without spin–orbit coupling, a wide gap in r²SCAN of an oxide of Bi is typically within about 10% of the measured edge of absorption."]}, "run_times": {"this_property": ["r²SCAN relaxation in a fixed cell for the elastic constants, 9 runs (10 atoms, 5×5×5 k-mesh): from 6 s (2 steps) to 27 s (4 steps) on 16 vCPUs (Intel Xeon), summing to 2.3 min."]}}